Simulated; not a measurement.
{"formula": "Zr2InN", "space_group": "P6_3/mmc", "property": "barrier to an atom's migration", "of": {"atom": "N", "mechanism": "vacancy", "path": "the easiest"}, "method": {"name": "r²SCAN in a supercell, on paths from nudged elastic bands in the learned potential PET-MAD", "program": "The DFT code, with UPET 0.3.1 and ASE 3.30 for the paths"}, "notes": ["The barrier is the least energy, above the lowest form of one isolated vacancy, at which the hops that were found join into an endless path. The energy to make the vacancy, its binding to other defects, and zero-point motion are left out.", "The supercell has 72 atoms and repeats every 9.9 Å, with the crystal's lattice held. The vacancy is neutral, since the crystal is a metal.", "The potential's own values and the size corrections come from structures that the learned potential PET-MAD relaxed and DFT didn't. The potential was trained on r²SCAN.", "Each energy has its own size correction, for the strain between the defect and its periodic copies, which the potential finds in a cell of 288 atoms.", "The search follows a limited number of forms and hops, and can miss a lower path.", "Fixed settings of the search for hops, unless a run says otherwise: BFGS relaxes the defect's forms to 0.015 eV/Å or for 150 steps, whichever comes first. A band starts with 5 to 9 images between its ends, and has springs of 1 eV/Å² and the improved tangent. FIRE moves it to 0.3 eV/Å or for 25 steps, and then, with its top image climbing and looser limits for the others, to 0.04 eV/Å or for 80 steps. A band that passes a resting place is split there. A top image that hasn't settled is then moved on its own, by BFGS. A hop is given up if its ends relax to other places, if over 0.12 eV/Å is left on its top image, or if an atom jumps over 2.2 Å between images. In a larger cell BFGS relaxes each form and saddle to 0.01 eV/Å or for 110 steps, with a saddle kept from moving along its band. Any band still running 120 minutes into the search is stopped, and so is any relaxation at 180 minutes.", "Fixed settings of DFT's correction of a hop: it takes up to 10 quasi-Newton steps, which start from the potential's force constants and move no atom over 0.2 Å. They end once the next is predicted to change the energy by under 0.02 eV, or 0.06 after the last that is allowed, and that change is added. A saddle whose first forces reach 0.15 eV/Å (rms) is also tested by a step off it, if any step is left."], "values": {"barrier_eV": 3.06, "path_crosses_the_crystal": "in the ab plane", "hops_calculated_in_DFT": [{"between": "two N sites", "length_Å": 3.29, "direction": "along a", "saddle_above_the_lowest_form_eV": 3.06}], "neighbours_of_the_moving_atom": {"at_the_limiting_saddle": "2 Zr at 2.01 Å, 4 more Zr at 2.39 to 2.88 Å and 2 N at 2.90 Å", "nearest_other_atom_there": "Zr at 3.45 Å", "nearest_Zr_there_had_they_not_moved": "1.61 Å", "nearest_Zr_when_it_is_on_its_lattice_site": "6 at 2.27 Å"}, "size_correction_in_the_barrier_eV": -0.08, "by_the_learned_potential_alone": {"barrier_eV": 2.74, "energies_along_the_limiting_hop_without_size_correction_eV": [0.0, 0.54, 2.08, 2.82, 2.59, 2.83, 2.15, 0.57, 0.0], "limiting_hop_bows_by_Å": 0.0}}, "structure": {"cell": {"a": 3.29, "c": 14.915}, "sites": [["Zr", "4f", "1/3", "2/3", 0.5839], ["In", "2c", "1/3", "2/3", 0.25], ["N", "2a", 0, 0, 0]], "relaxed_in": "r²SCAN", "starting_structure": "a calculated one from the Materials Project"}, "ground_state": {"method": "r²SCAN", "program": "dft", "energy_above_hull_meV_per_atom": 0, "magnetic_order": "none"}, "notes_on_the_results": {"notes": ["In the potential, and before any correction for the cell's size, the limiting hop has a resting place on the way, 0.23 eV below the saddle.", "On the potential's vacancy and saddle, r²SCAN found forces of 0.12 eV/Å (rms). Relaxing them in r²SCAN moved atoms by up to 0.10 Å. That took 1 step for the vacancy and 1 step for the saddle.", "No barrier is given for all three directions, since N's sites don't join up in all three directions by hops of up to 6.3 Å, the longest that the search follows.", "In the supercell the potential has 2.83 eV for the saddle that limits its own easiest path, and on the same structures, with no atom moved, a second potential, PET-OMat, has 2.71 eV."]}, "run_times": {"this_property": ["The learned potential PET-MAD, relaxations and nudged elastic bands for a vacancy's hops (71 atoms, at least 1 path, minima and saddles relaxed again with 287 atoms): 5.1 min on 16 vCPUs (AMD EPYC).", "The learned potential PET-MAD, finite-difference Hessian to precondition DFT's steps, 2 runs (71 atoms): 66 to 67 s each on 4 vCPUs (AMD EPYC).", "r²SCAN single point, 4 runs (71 atoms, 75 k-points): 36 s to 2.2 min each on 16 vCPUs (AMD EPYC), summing to 5.3 min.", "Together these used 2.9 vCPU-hours."]}}